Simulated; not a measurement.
{"formula": "Mg", "space_group": "P6_3/mmc", "property": "relaxed structure and ground state", "method": {"name": "optB86b-vdW", "program": "VASP 6.6.1", "in_general": "The crystal is relaxed with density functional theory in VASP, a plane-wave PAW code, using optB86b-vdW, a nonlocal van der Waals functional, with spin. DFT starts from a learned potential's guess (PET-MAD or PET-OMat) where that lies near the starting structure, and from the starting structure too where the guess goes far. A few collinear magnetic orders are tried wherever a moment survives, and the relaxation keeps the starting symmetry unless such an order lowers it. All this is at 0 K, for perfectly ordered crystals, without zero-point energy, spin–orbit coupling or a Hubbard U. VASP gives the energies, forces and stresses, and our own optimiser moves the atoms and the cell, with the stress corrected for the finite cutoff."}, "structure": {"cell": {"a": 3.174, "c": 5.212}, "sites": [["Mg", "2c", "1/3", "2/3", 0.25]], "relaxed_in": "optB86b-vdW", "starting_structure": "a measured one from the Crystallography Open Database", "before_relaxation": {"space_group": "P6_3/mmc", "cell": {"a": 3.209, "c": 5.21}, "sites": [["Mg", "2c", "1/3", "2/3", 0.25]]}}, "values": {"volume_Å3_per_atom": 22.74, "density_g_per_cm3": 1.77, "formation_energy_eV_per_atom": 0.0, "band_gap_eV": 0.0, "magnetic_order": "none"}, "measured": ["Measured at 298 K: a = 3.209 Å and c = 5.210 Å (Straumanis, Journal of Applied Physics, 1949; COD 9012001). The relaxed volume is 2.1% smaller."], "notes_on_the_results": {"notes": ["Relaxed Mg: space group P6_3/mmc, 2 atoms in the primitive cell, 22.74 Å³ per atom, 1.77 g/cm³", "Neighbours: Mg has 12 Mg (6 at 3.17 and 6 at 3.19 Å) [anticuboctahedron].", "Formation energy: 0.000 eV per atom, from hcp Mg (space group P6_3/mmc).", "Magnetism: no moments survive from a start with parallel spins.", "Band gap (optB86b-vdW): none, so it is a metal. The density of states at the Fermi level, averaged over about 0.1 eV, is 0.39 per eV per atom."]}, "run_times": {"this_calculation": ["VASP, optB86b-vdW single point (2 atoms, 144 k-points, spin-polarised, light settings): 17 s on 16 vCPUs (AMD EPYC).", "The learned potential PET-OMat, finite-difference Hessian to precondition DFT's relaxation, 2 runs (2 atoms): 11 to 12 s each on 4 vCPUs (AMD EPYC).", "VASP, optB86b-vdW relaxation, 2 runs (2 atoms): 64 s (3,179 k-points, 4 steps) and 70 s (1,352 k-points, 5 steps) on 16 vCPUs.", "VASP, optB86b-vdW single point with band energies (2 atoms, 1,152 k-points, bands at 218 k-points): 23 s on 16 vCPUs (Intel Xeon).", "Together these used 48 vCPU-minutes."]}}